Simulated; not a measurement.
{"formula": "Ba2CaS3", "space_group": "P-3m1", "property": "Seebeck coefficient against doping and temperature", "of": {"carriers": "electrons"}, "method": {"name": "Boltzmann equation at a constant relaxation time, on HSE06's bands with spin–orbit coupling, as our own script fitted them to its levels and r²SCAN's", "program": "The DFT code and BoltzTraP2 26.3.1", "known_error": "In our only tests with gaps over 1 eV in r²SCAN, on three oxides and TiCoSb, whose gaps reach 2.2 eV, it fell short of all 14 measured coefficients, typically by a third. Our checks add no k-points between the lines that a note describes, so a value can occasionally be off by several times what they show, above all where many bands cross near an edge, as in a supercell."}, "notes": ["Each mass is that of one parabolic band with as many electrons and the same conductivity or Seebeck coefficient.", "The values without an axis are for grains of all orientations side by side.", "While one sign of carrier conducts, the coefficient depends on how the relaxation time changes with energy, and not on its length. The second set of values has scattering in proportion to the density of states, which in doped crystals missed measurements by more, nearly always falling short, and sometimes had the wrong sign.", "The highest power factor is sought among the dopings of 10¹⁷ to 10²¹ per cm³ that give the coefficient the carriers' own sign, and leave the Fermi level within 0.5 eV of the gap.", "Doping only moves the Fermi level in the static crystal's bands, which is crude at 10²¹ per cm³. Phonon drag and polarons are left out, and whether the crystal can be so doped or so heated isn't calculated.", "The remaining notes are on the crystal's structure and ground state.", "The gap in r²SCAN+rVV10 is typically 20 to 30% too narrow, by our tests."], "values": {"net_doping_per_cm3": [1e+18, 1e+19, 1e+20, 1e+21], "seebeck_coefficient_microvolt_per_K": {"300 K": [-500, -304, -128, -31], "600 K": [-590, -393, -203, -60], "900 K": [-642, -444, -250, -87]}, "seebeck_coefficient_with_scattering_by_density_of_states_microvolt_per_K": {"300 K": [-456, -262, -95, -17], "600 K": [-544, -347, -162, -34], "900 K": [-595, -397, -206, -54]}, "seebeck_coefficient_by_axis_microvolt_per_K": {"a": {"300 K": [-500, -304, -128, -32], "600 K": [-591, -393, -204, -63], "900 K": [-644, -446, -253, -92]}, "c": {"300 K": [-500, -304, -127, -29], "600 K": [-588, -391, -201, -54], "900 K": [-637, -439, -245, -73]}}, "conductivity_over_relaxation_time_1e18_per_ohm_m_s": {"300 K": [0.065, 0.65, 6.4, 59], "600 K": [0.063, 0.63, 6.3, 58], "900 K": [0.062, 0.62, 6.1, 56]}, "conductivity_over_relaxation_time_by_axis_1e18_per_ohm_m_s": {"a": {"300 K": [0.066, 0.65, 6.5, 61], "600 K": [0.064, 0.64, 6.4, 60], "900 K": [0.063, 0.63, 6.3, 59]}, "c": {"300 K": [0.063, 0.63, 6.2, 55], "600 K": [0.061, 0.61, 6.0, 53], "900 K": [0.059, 0.59, 5.8, 50]}}, "fermi_level_above_the_conduction_band_bottom_eV": {"300 K": [-0.08, -0.02, 0.06, 0.33], "600 K": [-0.23, -0.1, 0.03, 0.32], "900 K": [-0.39, -0.21, -0.01, 0.31]}, "conductivity_mass_in_electron_masses": {"300 K": [0.44, 0.44, 0.44, 0.48], "600 K": [0.45, 0.45, 0.45, 0.49], "900 K": [0.46, 0.46, 0.46, 0.5]}, "seebeck_mass_in_electron_masses": {"300 K": [1.1, 1.1, 1.1, 1.0], "600 K": [1.1, 1.1, 1.1, 1.0], "900 K": [1.1, 1.1, 1.1, 1.0]}, "highest_power_factor_over_relaxation_time_1e10_W_per_m_K2_s": {"300 K": 10, "600 K": 29, "900 K": 50}, "doping_at_that_power_factor_per_cm3": {"300 K": 9e+19, "600 K": 3e+20, "900 K": 4e+20}, "seebeck_coefficient_at_that_power_factor_microvolt_per_K": {"300 K": -133, "600 K": -134, "900 K": -145}, "gap_of_these_bands_eV": 3.0}, "structure": {"cell": {"a": 4.341, "c": 10.723}, "sites": [["Ba", "2d", "1/3", "2/3", 0.3216], ["Ca", "1a", 0, 0, 0], ["S", "1b", 0, 0, 0.5], ["S", "2d", "1/3", "2/3", 0.8567]], "relaxed_in": "r²SCAN+rVV10", "starting_structure": "a calculated one from the Open Quantum Materials Database"}, "ground_state": {"method": "r²SCAN+rVV10", "program": "dft", "energy_above_hull_meV_per_atom": 46, "magnetic_order": "none"}, "notes_on_the_results": {"notes": ["The bands are r²SCAN's, corrected by a fit to HSE06's own levels at 55 k-points. Near the edges the fit misses a point that is left out of it by about 2 meV, on average.", "The bands have a gap of 3.00 eV, against a gap of 2.44 eV in r²SCAN with spin–orbit coupling.", "Within 0.3 eV of their bottom, the conduction bands have minima at M (3 valleys). Valleys with a barrier of under 15 meV between them count as one. Where two bands cross, the interpolation can make the crossing look like a valley.", "The sums count the calculated bands' states within 1.2 eV of the band edges, with BoltzTraP2's limit on the Fermi function's argument (fd._FD_XMAX) set to 60. For the second set, our script finds the mean squared velocity at each energy in bins of 0.005 meV, on up to eight randomly shifted k-meshes.", "BoltzTraP2 interpolated the bands from 567 k-points that symmetry leaves distinct, and misses further points near the edges by about 1 meV. The crystal's lattice planes lie up to 10.7 Å apart, so each k-point near a band edge was put on a line of 12 across the zone, at right angles to those planes. As a check, the sums were repeated with lines of half as many, and with a Fourier series that is smoother from one line to the next, each time with other random shifts. That changes the given tables of Seebeck coefficients and conductivities by 1% or less, with a coefficient's size taken as at least 86 μV/K and at most 500."]}, "run_times": {"this_property": ["r²SCAN single point, 2 runs (6 atoms): 3 s (81 k-points) and 8 s (243 k-points) on 4 vCPUs (AMD EPYC).", "r²SCAN single point with band energies, 2 runs (6 atoms, 81 k-points): 6 s (bands at 11 k-points) and 11 s (bands at 58 k-points) on 4 vCPUs (AMD EPYC).", "r²SCAN+SOC single point with band energies, 3 runs (6 atoms, 81 k-points): from 4 s (bands at 31 k-points) to 19 s (bands at 125 k-points) on 16 vCPUs, summing to 38 s.", "r²SCAN+SOC single point with band energies, 2 runs (6 atoms, 81 k-points): 13 s (bands at 7 k-points) and 14 s (bands at 15 k-points) on 4 vCPUs (Intel Xeon).", "Gaussian-process model of a hybrid's correction to the bands, 3 runs: 1 s each on 4 vCPUs, summing to 3 s.", "HSE06+SOC single point with band energies, 2 runs (6 atoms, 36 k-points, light settings): 31 s (bands at 20 k-points) and 36 s (bands at 28 k-points) on 16 vCPUs (AMD EPYC).", "r²SCAN+SOC single point with band energies, 2 runs (6 atoms, 81 k-points, bands at 175 k-points): 17 s each on 16 vCPUs (Intel Xeon).", "BoltzTraP2, band interpolation and Boltzmann transport, 3 runs (6 atoms, 9 bands): from 15 s (447 irreducible k-points) to 18 s (567 irreducible k-points) on 4 vCPUs (AMD EPYC), summing to 48 s.", "BoltzTraP2, band interpolation and search for valleys (6 atoms, 9 bands, 223 irreducible k-points): 3 s on 4 vCPUs (AMD EPYC).", "Together these used 44 vCPU-minutes."]}}